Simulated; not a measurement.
{"formula": "KNa2BO3", "space_group": "Pmmn", "property": "effective masses", "method": {"name": "r²SCAN without spin–orbit coupling or phonons, as the bare bands' conductivity masses, averaged over each edge's carriers at 300 K", "program": "The DFT code and BoltzTraP2 26.3.1", "known_error": "In our tests against HSE06 with spin–orbit coupling, r²SCAN's mean masses were 8% off for the electrons of 12 semiconductors and 13% off for the holes of nine, which were mostly too light."}, "notes": ["A carrier's mass is the harmonic mean over directions.", "The distance to the next band is the least at one k-point, among the states within 0.1 eV of the edge.", "Coordinates of k are in the reciprocal axes of the conventional cell.", "The remaining notes are on the crystal's structure and ground state.", "The gap in r²SCAN is typically 20 to 30% too narrow, by our tests."], "values": {"electron_mass_mₑ": 0.52, "electron_masses_by_direction_mₑ": {"along b": 0.45, "along c": 0.54, "along a": 0.59}, "electron_density_of_states_mass_mₑ": 0.52, "effective_density_of_conduction_states_at_300_K_per_cm3": 9.3e+18, "conduction_bottom_at": "Γ", "distance_to_the_next_conduction_band_eV": 2.67, "hole_mass_mₑ": 2.7, "hole_masses_by_direction_mₑ": {"along a": 1.9, "along c": 2.1, "along b": 11}, "hole_density_of_states_mass_mₑ": 3.2, "effective_density_of_valence_states_at_300_K_per_cm3": 1.4e+20, "valence_top_at": "zone-boundary point k = (0, 0, 0.5)", "distance_to_the_next_valence_band_eV": 0.03}, "structure": {"origin_choice": 2, "cell": {"a": 5.581, "b": 5.983, "c": 5.55}, "sites": [["K", "2a", 0.25, 0.25, 0.0779], ["Na", "4e", 0.25, 0.5208, 0.6255], ["B", "2b", 0.25, 0.75, 0.2041], ["O", "2b", 0.25, 0.75, 0.9558], ["O", "4f", 0.5371, 0.25, 0.6648]], "relaxed_in": "r²SCAN", "starting_structure": "a measured one from the Crystallography Open Database"}, "ground_state": {"method": "r²SCAN", "program": "dft", "energy_above_hull_meV_per_atom": 0, "magnetic_order": "none"}, "run_times": {"this_property": ["r²SCAN single point with band energies, 2 runs (14 atoms, 54 k-points): 8 s (bands at 21 k-points) and 13 s (bands at 63 k-points) on 4 vCPUs (AMD EPYC).", "r²SCAN single point with band energies, 4 runs (14 atoms, 54 k-points): from 8 s (bands at 192 k-points) to 12 s (bands at 320 k-points) on 16 vCPUs (AMD EPYC), summing to 37 s.", "BoltzTraP2, band interpolation and Boltzmann transport (14 atoms, 3 bands, 360 irreducible k-points): 13 s on 4 vCPUs (Intel Xeon).", "Together these used 12 vCPU-minutes."]}}